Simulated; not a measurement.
{"formula": "C6H4PbS2", "space_group": "P2_1/c", "property": "effective masses", "method": {"name": "r²SCAN+rVV10 without spin–orbit coupling or phonons, as the bare bands' conductivity masses, averaged over each edge's carriers at 300 K", "program": "The DFT code and BoltzTraP2 26.3.1", "known_error": "Without spin–orbit coupling, masses in compounds of Tl, Pb, Bi, Po or At can be far off, and in our tests on two lead chalcogenides were about four times the measured ones or more."}, "notes": ["A carrier's mass is the harmonic mean over directions.", "The distance to the next band is the least at one k-point, among the states within 0.1 eV of the edge.", "Spin–orbit coupling on its heavy atoms can change the masses markedly.", "Coordinates of k are in the reciprocal axes of the conventional cell.", "The remaining notes are on the crystal's structure and ground state.", "Without spin–orbit coupling, the gap in r²SCAN+rVV10 of a compound of Pb, Bi or Po can be far wider than the real one, as it is in PbTe and Bi₂Te₃.", "With spin–orbit coupling a gap in r²SCAN+rVV10 is usually too narrow, so it needn't be nearer the real one than the gap without."], "caution": "Some of these results are doubtful; see the notes after them.", "structure": {"cell": {"a": 7.41, "b": 5.157, "c": 17.494, "beta": 92.41}, "sites": [["Pb", "4e", 0.2485, 0.1281, 0.2496], ["C", "4e", 0.0484, 0.6817, 0.9459], ["C", "4e", 0.0532, 0.5346, 0.0774], ["C", "4e", 0.1015, 0.7149, 0.0222], ["C", "4e", 0.398, 0.1869, 0.9607], ["C", "4e", 0.4399, 0.2165, 0.0383], ["C", "4e", 0.4579, 0.53, 0.4213], ["H", "4e", 0.0876, 0.6756, 0.4041], ["H", "4e", 0.1813, 0.6174, 0.5392], ["H", "4e", 0.3168, 0.1654, 0.4315], ["H", "4e", 0.3931, 0.113, 0.5676], ["S", "4e", 0.1211, 0.5866, 0.1742], ["S", "4e", 0.4013, 0.5801, 0.3234]], "relaxed_in": "r²SCAN+rVV10", "starting_structure": "a measured one from the Crystallography Open Database"}, "values": {"electron_mass_mₑ": 0.64, "electron_masses_by_direction_mₑ": {"along b": 0.38, "at 5° from the normal to the bc plane": 0.53, "at 5° from c": 6.9}, "electron_density_of_states_mass_mₑ": 1.0, "effective_density_of_conduction_states_at_300_K_per_cm3": 2.6e+19, "conduction_bottom_at": "Γ", "distance_to_the_next_conduction_band_eV": 0.0, "hole_mass_mₑ": 1.2, "hole_masses_by_direction_mₑ": {"at 4° from [10−1]": 0.76, "along b": 1.1, "at 26° from the normal to the bc plane": 3.2}, "hole_density_of_states_mass_mₑ": 3.6, "effective_density_of_valence_states_at_300_K_per_cm3": 1.7e+20, "valence_top_at": "near k = (0.1, 0.44, 0.31)", "distance_to_the_next_valence_band_eV": 0.0}, "ground_state": {"method": "r²SCAN+rVV10", "program": "dft", "energy_above_hull_meV_per_atom": 177, "magnetic_order": "none"}, "notes_on_the_results": {"notes": ["A check of the slopes at some points suggests that the interpolation makes the holes about 8% too light."]}, "run_times": {"this_property": ["r²SCAN+rVV10 single point with band energies, 7 runs (52 atoms, 18 k-points): from 8 s (bands at 1 k-point) to 2.3 min (bands at 259 k-points) on 16 vCPUs (AMD EPYC), summing to 8.4 min.", "BoltzTraP2, band interpolation and Boltzmann transport (52 atoms, 7 bands, 705 irreducible k-points): 16 s on 4 vCPUs (AMD EPYC).", "Together these used 2.2 vCPU-hours."]}}